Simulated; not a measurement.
{"formula": "Ca3ScTa3N8", "space_group": "R-3m", "property": "relaxed structure and formation energy", "method": {"name": "r²SCAN", "program": "dft", "known_error": "On compounds other than oxides and halides in our tests, it missed measured formation enthalpies by 0.06 eV per atom and volumes by 1.6% on average. Its competing phases and elements may have used any of our builds. Put on one zero, their energies agreed within 0.13 meV per atom in nine of ten, but about one magnetic run in fifty ended in another state."}, "notes": ["A learned potential took the relaxation's first steps, and DFT finished it. No distortion of lower symmetry was looked for, except any that an order of spins or orbitals brings, so the crystal may be unstable against one.", "The values with spin–orbit coupling rest on a further run, with no atom moved. All the others leave it out.", "The hull is built from a list of measured and predicted phases of these elements, in the same method. Most of those were relaxed by a learned potential and then loosely by DFT, which in a few left the potential's cell as it was.", "In our tests the cohesive energies of 22 transition metals missed by 0.4 eV per atom on average, and a compound carries its elements' errors in proportion.", "A label such as N1 counts that element's sites, in the structure's order.", "The formation energy is relative to fcc Ca, hcp Sc (ferromagnetic in r²SCAN, unlike the real metal; the moments lower that metal by about 40 meV per Sc atom), bcc Ta and N₂ molecules.", "Our list of phases has no other structure of this formula, so none was compared."], "caution": "Some of these results are doubtful; see the notes after them.", "structure": {"cell": {"a": 6.303, "c": 16.726}, "sites": [["Ca", "9d", 0.5, 0, 0.5], ["Sc", "3a", 0, 0, 0], ["Ta", "9e", 0.5, 0, 0], ["N", "6c", 0, 0, 0.2623], ["N", "18h", 0.1609, 0.8391, 0.6007]], "relaxed_in": "r²SCAN", "before_relaxation": {"source": "a calculated one from the Alexandria database", "space_group": "R-3m", "cell": {"a": 6.336, "c": 16.829}, "sites": [["Ca", "9d", 0.5, 0, 0.5], ["Sc", "3a", 0, 0, 0], ["Ta", "9e", 0.5, 0, 0], ["N", "6c", 0, 0, 0.2619], ["N", "18h", 0.1608, 0.8392, 0.6005]]}}, "values": {"formation_energy_eV_per_atom": -1.45, "energy_above_hull_meV_per_atom": 83, "cohesive_energy_eV_per_atom": 6.28, "band_gap_eV": 0.12, "gap_is_direct": true, "least_direct_gap_eV": 0.12, "density_g_per_cm3": 7.1, "volume_Å3_per_atom": 12.79, "magnetic_order": "none", "formation_energy_with_spin_orbit_eV_per_atom": -1.447, "band_gap_with_spin_orbit_eV": 0.1, "least_direct_gap_with_spin_orbit_eV": 0.1, "dimensions_of_bonding": 3, "is_polar": false, "nearest_neighbours_Å": {"Ta–N": 2.1, "Sc–N": 2.18, "Ca–N": 2.42}, "neighbours": {"Ca": "6 N (2 at 2.42 and 4 at 2.50 Å) [CaN₆ octahedron, angles 80 to 100°]", "Sc": "6 N at 2.18 Å and 6 Ta at 3.15 Å [ScN₆ octahedron, angles 83 to 97°]", "Ta": "6 N (4 at 2.10 and 2 at 2.17 Å), 4 Ta at 3.15 Å and 2 Sc at 3.15 Å [TaN₆ octahedron, angles 85 to 95°]", "N1": "3 Ta at 2.17 Å and 3 Ca at 2.42 Å", "N2": "2 Ta at 2.10 Å, 1 Sc at 2.18 Å and 2 Ca at 2.50 Å"}, "shortest_distances_of_other_pairs_Å": {"Ca–Ca": 3.15, "Ca–Sc": 3.33, "Ca–Ta": 3.33}, "lowest_mixture_of_other_formulas": [{"formula": "CaTa2N4", "space_group": "Cmcm", "share_of_atoms": 0.467, "formation_energy_eV_per_atom": -1.394, "structure_is_from": "OQMD"}, {"formula": "Ca2TaN3", "space_group": "Cmc2_1", "share_of_atoms": 0.4, "formation_energy_eV_per_atom": -1.48, "structure_is_by_analogy": true}, {"formula": "ScN", "space_group": "Fm-3m", "share_of_atoms": 0.133, "formation_energy_eV_per_atom": -2.18, "structure_is_from": "the Materials Project"}], "energy_above_that_mixture_meV_per_atom": 83}, "notes_on_the_results": {"notes": ["With a gap as narrow as this crystal's, r²SCAN can put the wrong valley lowest, as it does in Ge.", "Through its 6 N, Ca shares edges with 4 Ca, 2 Sc and 4 Ta, and corners with 6 Ta. Through its 6 N, Sc shares edges with 6 Ca and 6 Ta. Through its 6 N, Ta shares edges with 4 Ca, 2 Sc and 4 Ta, and corners with 6 Ca.", "No moments survive from a start with parallel spins.", "The band gap is direct, at Γ.", "Spin–orbit coupling changes the gap by at most a third, and on average narrows the direct gaps by under a third of the least one, so the bands are taken not to be inverted by it.", "In r²SCAN, a gap as narrow as this crystal's is often half the real one, or less."]}, "run_times": {"relaxation_and_ground_state": ["The learned potential PET-MAD, first guess at the structure, which DFT may not use (15 atoms): 9 s on 4 vCPUs (Intel Xeon).", "r²SCAN single point, 5 runs (15 atoms): from 7 s (4×4×4 k-mesh, light settings) to 14 s (6×6×6 k-mesh) on 4 vCPUs (AMD EPYC), summing to 53 s.", "r²SCAN relaxation (15 atoms, 100 k-points, 6 steps): 15 s on 4 vCPUs (AMD EPYC).", "r²SCAN single point with band energies (15 atoms, 5×5×5 k-mesh, bands at 101 k-points): 10 s on 16 vCPUs (AMD EPYC).", "r²SCAN single point with band energies (15 atoms, 5×5×5 k-mesh, bands at 3 k-points): 10 s on 4 vCPUs (AMD EPYC).", "r²SCAN+SOC single point with band energies, 2 runs (15 atoms, 4×4×4 k-mesh): 11 s (bands at 10 k-points) and 12 s (with a search for the band edges over many further k-points) on 16 vCPUs (AMD EPYC).", "Together these used 15 vCPU-minutes."]}}